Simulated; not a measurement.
{"formula": "KAgHfTe3", "space_group": "P2_1/m", "property": "relaxed structure and formation energy", "method": {"name": "r²SCAN+rVV10", "program": "dft"}, "notes": ["A learned potential took the relaxation's first steps, and DFT finished it. No distortion of lower symmetry was looked for, except any that an order of spins or orbitals brings, so the crystal may be unstable against one.", "The values with spin–orbit coupling rest on a further run, with no atom moved. All the others leave it out.", "The hull is built from a list of measured and predicted phases of these elements, in the same method. Most of those were relaxed by a learned potential and then loosely by DFT, which in a few left the potential's cell as it was.", "In our tests the cohesive energies of 22 transition metals missed by 0.4 eV per atom on average, and a compound carries its elements' errors in proportion.", "A label such as Te1 counts that element's sites, in the structure's order.", "The formation energy is relative to bcc K, fcc Ag, hcp Hf and trigonal Te.", "Its two gaps alone don't show whether spin–orbit coupling has inverted the bands.", "r²SCAN+rVV10 puts Cu's and Ag's filled d levels too high, so such a compound's gap is typically 0.6 to 1.1 eV too narrow, and can close.", "With spin–orbit coupling a gap in r²SCAN+rVV10 is usually too narrow, unless the bands are inverted, so it needn't be nearer the real one than the gap without."], "caution": "Some of these results are doubtful; see the notes after them.", "structure": {"cell": {"a": 8.589, "b": 4.187, "c": 10.738, "beta": 109.72}, "sites": [["K", "2e", 0.258, 0.25, 0.2956], ["Ag", "2e", 0.0721, 0.25, 0.5989], ["Hf", "2e", 0.6948, 0.25, 0.1673], ["Te", "2e", 0.085, 0.25, 0.8602], ["Te", "2e", 0.5578, 0.25, 0.874], ["Te", "2e", 0.7239, 0.25, 0.4373]], "relaxed_in": "r²SCAN+rVV10", "before_relaxation": {"source": "a calculated one, made by putting other elements into a structure from the Materials Project or the Crystallography Open Database and relaxing it with the learned potential PET-OMat", "space_group": "P2_1/m", "cell": {"a": 8.997, "b": 4.228, "c": 10.847, "beta": 110.92}, "sites": [["K", "2e", 0.2481, 0.25, 0.2839], ["Ag", "2e", 0.0761, 0.25, 0.6], ["Hf", "2e", 0.6925, 0.25, 0.1688], ["Te", "2e", 0.0997, 0.25, 0.8631], ["Te", "2e", 0.551, 0.25, 0.8731], ["Te", "2e", 0.7327, 0.25, 0.4401]]}}, "values": {"formation_energy_eV_per_atom": -0.903, "energy_above_hull_meV_per_atom": 0, "cohesive_energy_eV_per_atom": 3.95, "band_gap_eV": 0.36, "gap_is_direct": false, "least_direct_gap_eV": 0.39, "density_g_per_cm3": 6.47, "volume_Å3_per_atom": 30.29, "magnetic_order": "none", "formation_energy_with_spin_orbit_eV_per_atom": -0.897, "band_gap_with_spin_orbit_eV": 0.24, "least_direct_gap_with_spin_orbit_eV": 0.28, "dimensions_of_bonding": 3, "is_polar": false, "nearest_neighbours_Å": {"Ag–Te": 2.77, "Hf–Te": 2.82, "K–Te": 3.49}, "neighbours": {"K": "7 Te at 3.49 to 3.77 Å [1 more Te at 4.40 Å]", "Ag": "4 Te (1 at 2.77, 2 at 2.84 and 1 at 2.91 Å), 2 Ag at 2.94 Å and 2 Hf at 3.36 Å [AgTe₄ tetrahedron, angles 95 to 118°]", "Hf": "6 Te at 2.82 to 2.97 Å and 2 Ag at 3.36 Å [HfTe₆ octahedron, angles 80 to 106°]", "Te1": "1 Ag at 2.77 Å, 2 Hf at 2.90 Å and 2 K at 3.54 Å", "Te2": "3 Hf (2 at 2.94 and 1 at 2.97 Å) and 2 K at 3.49 Å", "Te3": "1 Hf at 2.82 Å, 3 Ag (2 at 2.84 and 1 at 2.91 Å) and 3 K (2 at 3.51 and 1 at 3.77 Å)"}, "shortest_distances_of_other_pairs_Å": {"K–Ag": 3.98}, "lowest_mixture_of_other_formulas": [{"formula": "HfTe2", "space_group": "P-3m1", "share_of_atoms": 0.333, "formation_energy_eV_per_atom": -0.981, "structure_is_from": "the Materials Project"}, {"formula": "KAg3Te2", "space_group": "C2/m", "share_of_atoms": 0.333, "formation_energy_eV_per_atom": -0.436, "structure_is_from": "the Materials Project"}, {"formula": "K2HfTe3", "space_group": "C2/m", "share_of_atoms": 0.333, "formation_energy_eV_per_atom": -1.176, "structure_is_from": "OQMD"}], "energy_above_that_mixture_meV_per_atom": -39}, "notes_on_the_results": {"notes": ["With a gap as narrow as this crystal's, r²SCAN+rVV10 can put the wrong valley lowest, as it does in Ge.", "Through its 4 Te, Ag shares edges with 2 Ag and 2 Hf, and corners with 2 Ag (Ag–Te–Ag 95°) and 1 Hf. Through its 6 Te, Hf shares edges with 2 Ag and 4 Hf, and a corner with 1 Ag. That count leaves out K.", "Another structure of this formula, one from OQMD in space group Pnma, lies 1 meV per atom above the crystal, which counts as a tie, and has nearly the same volume.", "No moments survive from a start with parallel spins.", "The band gap is indirect, from Γ to the zone-boundary point k = (0, 0, 0.5). The least direct gap lies at Γ. Here k is in the reciprocal axes of the conventional cell."], "on_the_method": {"known_error": "On compounds with a large volume per atom in our tests, it missed measured formation enthalpies by 0.06 eV per atom and volumes by 1.7% on average. Its competing phases and elements may have used any of our builds. Put on one zero, their energies agreed within 0.13 meV per atom in nine of ten, but about one magnetic run in fifty ended in another state."}}, "run_times": {"relaxation_and_ground_state": ["The learned potential PET-MAD, first guess at the structure, which DFT may not use (12 atoms): 11 s on 4 vCPUs (AMD EPYC).", "r²SCAN+rVV10 single point (12 atoms, 30 k-points, spin-polarised): 3 s on one H100 GPU.", "r²SCAN+rVV10 single point, 5 runs (12 atoms): from 9 s (36 k-points) to 46 s (120 k-points) on 4 vCPUs, summing to 2.6 min.", "r²SCAN+rVV10 relaxation (12 atoms, 48 k-points, 6 steps): 75 s on 4 vCPUs (Intel Xeon).", "r²SCAN+rVV10 single point with band energies, 4 runs (12 atoms, 60 k-points): from 25 s (bands at 10 k-points) to 2.0 min (bands at 120 k-points) on 4 vCPUs (Intel Xeon), summing to 3.4 min.", "r²SCAN+rVV10+SOC single point with band energies (12 atoms, 36 k-points, bands at 13 k-points): 74 s on 4 vCPUs (Intel Xeon).", "r²SCAN+rVV10+SOC single point with band energies (12 atoms, 36 k-points, with a search for the band edges over many further k-points): 4 s on one H100 GPU.", "Together these used 34 vCPU-minutes and 7 s of an H100."]}}